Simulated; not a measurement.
{"formula": "YTaB4", "space_group": "P6/mmm", "property": "Bader charges", "method": {"name": "r²SCAN, with Bader's analysis of the density", "program": "our DFT code", "known_error": "In our tests on over 100 crystals, our DFT code's and VASP's mean charges of an element differed by 0.01 e in the median, and by about 0.3 e at most, in perchlorates, where our DFT code's match a calculation with all the electrons."}, "notes": ["A Bader charge is not an oxidation state: in a salt it's usually smaller, and in an alloy it also counts how the atoms share the space.", "Our own script averages the atoms' charges, and gives any maximum of the density on a bond between two like atoms of a non-metal or metalloid to those atoms.", "Electrons between the atoms, as in an electride, count as an atom's unless the density has a maximum there.", "The values leave out spin–orbit coupling."], "structure": {"cell": {"a": 3.139, "c": 7.26}, "sites": [["Y", "1a", 0, 0, 0], ["Ta", "1b", 0, 0, 0.5], ["B", "4h", "1/3", "2/3", 0.2728]], "relaxed_in": "r²SCAN", "starting_structure": "a calculated one from the Open Quantum Materials Database"}, "values": {"mean_charges_e": {"Y": 1.43, "Ta": 1.63, "B": -0.76}, "mean_basin_volumes_Å3": {"Y": 13.3, "Ta": 11.5, "B": 9.3}}, "ground_state": {"method": "r²SCAN", "program": "our DFT code", "energy_above_hull_meV_per_atom": 0, "magnetic_order": "none"}, "run_times": {"this_property": ["Our DFT code, r²SCAN single point with Bader charges (6 atoms, 1,792 k-points): 14 s on 4 vCPUs (AMD EPYC)."]}}